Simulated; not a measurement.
{"formula": "TmYCr2O8", "space_group": "F222", "property": "band gap", "method": {"name": "HSE06, without phonons or spin–orbit coupling", "program": "our DFT code", "known_error": "In our tests on 44 magnetic insulators of 3d metals, HSE06 missed the measured gap, mostly an edge of absorption, by 0.7 eV on average, and was usually too wide."}, "notes": ["The least direct gap is taken within one spin.", "HSE06's band edges were sought on its k-mesh, at points where the ground state's bands lie at or near their edges, and where its own levels pointed to a narrower gap. So a place that symmetry doesn't fix is usually taken from those bands, and is only rough.", "Real 4f levels can lie within the gap, and absorb light below it.", "HSE06 can hold up moments and open a false gap in a compound that is really a metal, as many with one d electron or a mixed valence are.", "Coordinates of k are in the reciprocal axes of the conventional cell.", "The remaining notes are on the crystal's structure and ground state.", "Tm is calculated as trivalent, with its 4f electrons held in the core, so their moment and levels are left out. Its PAW file is pslibrary's, regenerated with an added f projector that was set by agreement with VASP.", "Tm's empty 4f level may really lie below the conduction band, and narrow the gap.", "r²SCAN+U can choose the wrong magnetic order, or give one to a crystal that really has none.", "With a U, an order of the d orbitals can distort a crystal far more than it really does."], "values": {"band_gap_eV": 1.94, "gap_type": "indirect", "valence_top_at": "near k = (0.44, 1, 0)", "conduction_bottom_at": "Γ", "least_direct_gap_eV": 2.32, "least_direct_gap_at": "near k = (0, 0, 0.35)", "sizes_of_the_largest_moments_within_atomic_spheres_μB": {"Cr": 0.79}}, "structure": {"cell": {"a": 6.208, "b": 9.967, "c": 10.011}, "sites": [["Tm", "4a", 0, 0, 0], ["Y", "4c", 0.25, 0.25, 0.25], ["Cr", "4b", 0, 0, 0.5], ["Cr", "4d", 0.25, 0.25, 0.75], ["O", "16k", 0.0769, 0.1593, 0.8448], ["O", "16k", 0.1768, 0.0939, 0.4117]], "relaxed_in": "r²SCAN+U (U = 1 eV on Cr)", "starting_structure": "a calculated one from the Alexandria database"}, "ground_state": {"method": "r²SCAN+U", "program": "our DFT code", "energy_above_hull_meV_per_atom": 3, "band_gap_eV": 0.37, "magnetic_order_without_4f_moments": "ferromagnetic"}, "notes_on_the_results": {"notes": ["Both edges belong to the majority spin.", "The remaining notes are on the crystal's structure and ground state.", "The crystal's structure is within 0.1 Å of space group I-4m2.", "The crystal's relaxation began in space group I-4m2 with 12 atoms in the primitive cell, and didn't keep that symmetry."]}, "run_times": {"this_property": ["Our DFT code, HSE06 single point with band energies (12 atoms, 45 k-points, bands at 10 k-points, spin-polarised): 3.4 min on 16 vCPUs (Intel Xeon)."]}}